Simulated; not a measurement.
{"formula": "Ac2RhCl", "space_group": "R-3m", "property": "relaxed structure and formation energy", "method": {"name": "r²SCAN+rVV10", "program": "our DFT code", "known_error": "On compounds with a large volume per atom in our tests, it missed measured formation enthalpies by 0.06 eV per atom and volumes by 1.7% on average."}, "notes": ["A learned potential took the relaxation's first steps, and DFT finished it. No distortion of lower symmetry was looked for, except any that an order of spins or orbitals brings, so the crystal may be unstable against one.", "The values with spin–orbit coupling rest on a further run, with no atom moved. All the others leave it out. In our tests on six compounds, our DFT code and VASP differed by 0.01 eV per atom on average in the coupling's effect on the formation energy.", "The hull is built from a list of measured and predicted phases of these elements, in the same method. Most of those were relaxed by a learned potential and then loosely by DFT, which in a few left the potential's cell as it was.", "In our tests the cohesive energies of 22 transition metals missed by 0.4 eV per atom on average, and a compound carries its elements' errors in proportion.", "The states at the Fermi level are averaged over about 0.1 eV.", "The formation energy is relative to fcc Ac, fcc Rh and Cl₂ molecules.", "Our list of phases has no other structure of this formula, so none was compared.", "Actinium has no stable isotope, so this crystal is radioactive."], "structure": {"cell": {"a": 4.272, "c": 23.72}, "sites": [["Ac", "6c", 0, 0, 0.2649], ["Rh", "3a", 0, 0, 0], ["Cl", "3b", 0, 0, 0.5]], "relaxed_in": "r²SCAN+rVV10", "before_relaxation": {"source": "a calculated one from the Alexandria database", "space_group": "R-3m", "cell": {"a": 4.312, "c": 24.093}, "sites": [["Ac", "6c", 0, 0, 0.2659], ["Rh", "3a", 0, 0, 0], ["Cl", "3b", 0, 0, 0.5]]}}, "values": {"formation_energy_eV_per_atom": -1.438, "energy_above_hull_meV_per_atom": 0, "cohesive_energy_eV_per_atom": 5.14, "band_gap_eV": 0.0, "states_at_fermi_level_per_eV_per_atom": 0.19, "unenhanced_sommerfeld_coefficient_mJ_per_K2_per_mol_of_atoms": 0.46, "density_g_per_cm3": 7.87, "volume_Å3_per_atom": 31.25, "magnetic_order": "none", "formation_energy_with_spin_orbit_eV_per_atom": -1.426, "band_gap_with_spin_orbit_eV": 0.0, "states_at_fermi_level_with_spin_orbit_per_eV_per_atom": 0.19, "dimensions_of_bonding": 3, "is_polar": false, "nearest_neighbours_Å": {"Ac–Rh": 2.95, "Ac–Cl": 3.39}, "neighbours": {"Ac": "3 Rh at 2.95 Å and 3 Cl at 3.39 Å", "Rh": "6 Ac at 2.95 Å [octahedron]", "Cl": "6 Ac at 3.39 Å [ClAc₆ octahedron, angles 78 to 102°]"}, "lowest_mixture_of_other_formulas": [{"formula": "Ac4Rh2Cl", "space_group": "R-3m", "share_of_atoms": 0.7, "formation_energy_eV_per_atom": -1.042, "structure_is_from": "Alexandria"}, {"formula": "AcCl3", "space_group": "P6_3/m", "share_of_atoms": 0.2, "formation_energy_eV_per_atom": -2.962, "structure_is_from": "the Materials Project"}, {"formula": "AcRh", "space_group": "P6_3/mmc", "share_of_atoms": 0.1, "formation_energy_eV_per_atom": -0.72, "structure_is_by_analogy": true}], "energy_above_that_mixture_meV_per_atom": -44}, "notes_on_the_results": {"notes": ["Through its 3 Cl, Ac shares edges with 3 Ac, and corners with 9 Ac (Ac–Cl–Ac 78 to 180°). That count leaves out Rh.", "The relaxed crystal is itself among the listed phases, one from Alexandria.", "No lower state came from starting with parallel spins.", "It has no gap, as the valence and conduction bands overlap, by at least 0.47 eV.", "With spin–orbit coupling it has no gap, as the valence and conduction bands overlap by at least 0.39 eV. Without it there is none, as they overlap by at least 0.47 eV. The two overlaps come from different k-points, so a change in them needn't all be the coupling's."]}, "run_times": {"relaxation_and_ground_state": ["The learned potential PET-MAD, first guess at the structure, which DFT may not use (4 atoms): 14 s on 4 vCPUs (AMD EPYC).", "Our DFT code, r²SCAN+rVV10 single point, 4 runs (4 atoms): from 9 s (256 k-points, light settings) to 37 s (81 k-points, spin-polarised) on 4 vCPUs (Intel Xeon), summing to 93 s.", "Our DFT code, r²SCAN+rVV10 relaxation (4 atoms, 392 k-points, 8 steps): 88 s on 4 vCPUs (Intel Xeon).", "Our DFT code, r²SCAN+rVV10 relaxation (4 atoms, 2,048 k-points, 7 steps): 33 s on 16 vCPUs (AMD EPYC).", "Our DFT code, r²SCAN+rVV10 single point with band energies, 2 runs (4 atoms, 400 k-points): 19 s (bands at 15 k-points) and 31 s (bands at 229 k-points) on 4 vCPUs (Intel Xeon).", "Our DFT code, r²SCAN+rVV10 single point with band energies (4 atoms, 400 k-points, bands at 611 k-points): 9 s on 16 vCPUs (AMD EPYC).", "Our DFT code, r²SCAN+rVV10 single point with density of states (4 atoms, 1,323 k-points): 6 s on 16 vCPUs (AMD EPYC).", "Our DFT code, r²SCAN+rVV10+SOC single point with density of states (4 atoms, 1,323 k-points): 58 s on 16 vCPUs (Intel Xeon).", "Our DFT code, r²SCAN+rVV10+SOC single point with band energies (4 atoms, 1,323 k-points, bands at 12 k-points): 44 s on 16 vCPUs (AMD EPYC).", "Together these used 56 vCPU-minutes."]}}